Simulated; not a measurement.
{"formula": "TiTa2Mn3", "space_group": "P4/mmm", "property": "orbital make-up of the electronic states", "method": {"name": "r²SCAN, with Löwdin's projections of the states", "program": "our DFT code", "known_error": "In our tests on 61 crystals, our DFT code and VASP agreed within 0.05 eV on a centre and 1 point on a share nine times in ten, but another choice of orbitals often changes a share by 10 to 60% of itself, and typically moves a centre by 0.1 eV, or by 0.3 for an early metal's d and 0.7 for a metal's p."}, "notes": ["Our DFT code projects the states on free atoms' orbitals, made orthogonal by Löwdin's method, and our own script averages over energy, so counts and shares are approximate.", "A shell's centre is the mean energy of the middle 80% of its filled states, over all its element's atoms, and its marks are the means around their 10% and 90% points. Its count includes its share of the bonds, so a formally empty shell has one too.", "Energies are from the Fermi level, and states are counted down to −12 eV, or −17 for Ti 3d and Ta 5d. A shell may have gaps between its marks, so its centre is a mean and needn't be a level. Weight in a distant band can pull a mark far out, and the centre too.", "Densities of states are of both spins, and are converged to about 5%, except beside narrow peaks and in dips. Those at the Fermi level are averaged over about 0.1 eV, so beside a steep edge they take in its tail.", "The rest of the states lies in shells that aren't named, such as most elements' outer s, or in no orbital, as between the atoms. Most metals' empty p shells aren't projected on, so their neighbours' counts and shares take in part of that weight.", "These states are calculated without spin–orbit coupling, which would split Ta 5d.", "The remaining notes are on the crystal's structure and ground state.", "r²SCAN can give a metal moments that are too large, or that the real one lacks, and can choose the wrong order."], "values": {"filled_shells": {"Ti 3d": {"electrons_per_atom": 2.9, "centre_eV": -1.67, "lower_mark_eV": -3.4, "upper_mark_eV": -0.6}, "Ta 5d": {"electrons_per_atom": 4.1, "centre_eV": -2.63, "lower_mark_eV": -4.3, "upper_mark_eV": -1.0}, "Mn 3d": {"electrons_per_atom": 6.0, "centre_eV": -1.59, "lower_mark_eV": -3.3, "upper_mark_eV": -0.5}}, "states_at_the_fermi_level_per_eV_per_atom": 0.46, "mean_states_per_eV_per_atom_in_ranges_from_the_fermi_level": {"−1.5 to 0 eV": 1.53, "−0.3 to 0 eV": 0.53, "0 to 0.3 eV": 0.47, "0 to 1.5 eV": 0.58}, "shares_at_the_fermi_level_percent": {"Mn 3d": 65, "Ta 5d": 10, "Ti 3d": 7, "the rest": 18}, "states_at_the_fermi_level_per_eV_per_atom_of_its_element": {"Ti 3d": 0.19, "Ta 5d": 0.14, "Mn 3d": 0.59}}, "structure": {"cell": {"a": 3.025, "c": 9.049}, "sites": [["Ti", "1a", 0, 0, 0], ["Ta", "2g", 0, 0, 0.3301], ["Mn", "1d", 0.5, 0.5, 0.5], ["Mn", "2h", 0.5, 0.5, 0.1658]], "relaxed_in": "r²SCAN", "starting_structure": "a calculated one from the Alexandria database"}, "ground_state": {"method": "r²SCAN", "program": "our DFT code", "energy_above_hull_meV_per_atom": 12, "magnetic_order": "ferrimagnetic"}, "notes_on_the_results": {"notes": ["Within 1.5 eV of the Fermi level the density of states, per eV and atom and averaged over about 0.1 eV, is highest (2.25) at −1.00 eV. It stays above half of that from −2.43 to −0.43 eV, which reaches beyond those 1.5 eV. Within 1.5 eV of the Fermi level it is lowest (0.20) at +0.55 eV."]}, "run_times": {"this_property": ["Our DFT code, r²SCAN single point with density of states (6 atoms, 576 k-points, 3,872-point k-mesh for the density of states, spin-polarised): 30 s on 16 vCPUs (AMD EPYC)."]}}